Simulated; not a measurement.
{"formula": "ZnO0.969S0.031", "space_group": "F-43m", "property": "random alloy", "of": {"alloy": "ZnO1-xSx", "x": 0.031}, "method": {"name": "r²SCAN on a special quasirandom cell of 130 atoms, at 0 K and without the entropy of mixing; the gap is HSE06's without spin–orbit coupling, self-consistent on one k-point, plus what a dense mesh adds in the end members, and with degenerate band edges averaged", "program": "The DFT code, and icet 4.0 for the arrangement", "known_error": "In our tests on 31 oxides and halides of Zn, Cd, Ga, In, Ge, Sn or Sb, HSE06's gap was nearly always narrower than the measured one, by 0.55 eV on average."}, "notes": ["The gap with spin–orbit coupling is HSE06's, less the 0.03 eV that the coupling takes from the end members' gaps in r²SCAN, in proportion.", "Among measured and predicted phases the hull is of ZnO (P6_3mc) and ZnS (F-43m), and lies 9 meV per atom below the end members in this structure, from which the mixing energy is taken.", "In our tests two codes' mixing energies differed by up to 1.3 meV per atom, which here would be 0.09 eV in the interaction parameter.", "The cell holds only 2 S atoms, so it is a rough stand-in for a random alloy, above all for the bowing.", "The distances are means over each shared site's 4 nearest atoms.", "The formation energy is relative to hcp Zn, O₂ molecules and orthorhombic S₈."], "values": {"band_gap_eV": 2.35, "band_gap_with_spin_orbit_eV": 2.32, "gap_type": "direct", "valence_top_at": "Γ", "conduction_bottom_at": "Γ", "bowing_at_this_x_eV": 2.77, "end_members_gaps_in_this_structure_eV": {"ZnO": 2.41, "ZnS": 3.38}, "mixing_energy_meV_per_atom": 10.1, "interaction_parameter_eV_per_shared_site": 0.68, "formation_energy_eV_per_atom": -1.597, "density_g_per_cm3": 5.68, "volume_Å3_per_atom": 11.98, "volume_above_vegards_law_percent": -0.2, "mean_nearest_neighbour_distances_Å": {"Zn–O": 1.97, "Zn–S": 2.25}}, "structure": {"cell": {"a": 4.576}, "sites": [["Zn", "4a", 0, 0, 0], [{"O": 0.969, "S": 0.031}, "4c", 0.25, 0.25, 0.25]], "relaxed_in": "r²SCAN", "starting_structure": "one between the relaxed ZnO and ZnS, both begun in the structure of ZnO, which is a calculated one from the Materials Project"}, "ground_state": {"method": "r²SCAN", "program": "dft", "energy_above_hull_meV_per_atom": 19}, "notes_on_the_results": {"notes": ["The structure is the supercell's average, in ZnO's symmetry, and the atoms lie up to 0.29 Å from its sites. A learned potential took the relaxation's first steps, and DFT finished it."]}, "run_times": {"this_property": ["r²SCAN single point, 2 runs (2 atoms): 5 s (12×12×12 k-mesh) and 6 s (7×7×7 k-mesh, spin-polarised) on 4 vCPUs (AMD EPYC).", "r²SCAN relaxation (2 atoms, 7×7×7 k-mesh, 4 steps): 5 s on 4 vCPUs (AMD EPYC).", "r²SCAN single point with band energies, 2 runs (2 atoms, 7×7×7 k-mesh): 4 s (bands at 2 k-points) and 5 s (bands at 96 k-points) on 4 vCPUs (AMD EPYC).", "The learned potential PET-MAD, first guess at the structure, which DFT may not use (2 atoms): 13 s on 4 vCPUs (AMD EPYC).", "r²SCAN single point, 4 runs (2 atoms): from 4 s (1,024 k-points) to 8 s (520 k-points) on 4 vCPUs (Intel Xeon), summing to 23 s.", "r²SCAN relaxation (2 atoms, 6×6×6 k-mesh, 4 steps): 6 s on 4 vCPUs (Intel Xeon).", "r²SCAN relaxation (130 atoms, 2×2×2 k-mesh, 4 steps): 72 s on 16 vCPUs (Intel Xeon).", "r²SCAN single point with band energies, 4 runs (2 atoms): from 4 s (6×6×6 k-mesh, bands at 68 k-points) to 5 s (65 k-points, bands at 1 k-point) on 4 vCPUs (Intel Xeon), summing to 17 s.", "r²SCAN single point with band energies (130 atoms, 1 k-point, bands at 1 k-point): 25 s on 16 vCPUs (Intel Xeon).", "The learned potential PET-MAD, relaxations of the shaken end members, with the choice of their supercell (130 atoms): 1.9 min on 4 vCPUs (AMD EPYC).", "HSE06 single point with band energies, 4 runs (2 atoms, bands at 1 k-point): from 5 s to 6 s (both of those: 65 k-points) on 16 vCPUs (Intel Xeon), summing to 23 s.", "icet and the learned potential PET-MAD, search for a special quasirandom structure, and its relaxation to start DFT from (130 atoms): 47 s on 4 vCPUs (AMD EPYC).", "r²SCAN+SOC single point with band energies, 2 runs (2 atoms, 65 k-points, bands at 1 k-point): 5 to 6 s each on 4 vCPUs (Intel Xeon).", "HSE06 single point with unfolded bands (130 atoms, 1 k-point, bands at 1 k-point): 18 min on 16 vCPUs (Intel Xeon).", "Together these used 5.5 vCPU-hours.", "Its runs, timed or not, include those on its pure end members."]}}